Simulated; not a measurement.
{"formula": "CoPt2Zn", "space_group": "Cmmm", "property": "magnetic ground state among collinear orders", "method": {"name": "r²SCAN", "program": "dft", "known_error": "On metals of V to Ni other than oxides and halides in our tests, it told rightly whether a magnet has a net moment or is an antiferromagnet in 82 of 96, made strong magnets' net moments 14% too large on average, and gave moments to 13 of 22 that have no magnetic order. Its competing phases and elements may have used any of our builds. Put on one zero, their energies agreed within 0.13 meV per atom in nine of ten, but about one magnetic run in fifty ended in another state."}, "notes": ["The moments are spins alone, and a site's is that within a sphere whose radius is about 0.4 of its atom's shortest bond.", "The values with spin–orbit coupling rest on a further run, with no atom moved and the spins started along c. All the others leave it out.", "r²SCAN puts the magnetic metals Cr, Fe and Co too low in energy beside many of their compounds, so one that has been made can seem unstable, most of all where that element is among its competing phases.", "Plain r²SCAN's moments in the antiferromagnetic metals that we tested were about right where the measured ones are large, but 1 to 2 μB too high where those are about 2 μB or less. Plain r²SCAN also gives moments, small or large, to many metals that have no magnetic order."], "caution": "Some of these results are doubtful; see the notes after them.", "values": {"magnetic_order": "antiferromagnetic", "kind_of_order_is_decided_in_this_method": true, "net_moment_μB_per_formula_unit": 0.0, "site_moments_μB": {"Co": [2.18, -2.18]}, "with_spin_orbit": {"sizes_of_spin_moments_μB": {"Co": 2.16}}, "without_it_on_the_same_k_points": {"sizes_of_spin_moments_μB": {"Co": 2.18}}, "list_of_orders": [{"order": "the ground state's order (spins opposed in none of the Co–Co pairs at 2.78 Å and all at 4.52 Å)", "energy_meV_per_magnetic_atom": -72}, {"order": "spins opposed in all of the Co–Co pairs at 2.78 Å and none at 4.52 Å", "energy_meV_per_magnetic_atom": -15.4}, {"order": "parallel spins", "energy_meV_per_magnetic_atom": 0}, {"order": "spins opposed in none of the Co–Co pairs at 2.78 Å and half at 4.52 Å", "energy_meV_per_magnetic_atom": 33}]}, "structure": {"cell": {"a": 5.588, "b": 7.115, "c": 2.78}, "sites": [["Co", "2a", 0, 0, 0], ["Pt", "4f", 0.25, 0.25, 0.5], ["Zn", "2b", 0.5, 0, 0]], "relaxed_in": "r²SCAN", "starting_structure": "a calculated one from the Alexandria database"}, "ground_state": {"method": "r²SCAN", "program": "dft", "energy_above_hull_meV_per_atom": 24}, "notes_on_the_results": {"notes": ["By their coarse meshes of k-points, the list's energies can be several meV off.", "Spins are parallel out to 2.78 Å, and opposed in all of the Co–Co pairs at 4.52 Å and in all at 5.31 Å. The spins form alternating (010) layers, 3.6 Å apart.", "This is the lowest state found from ten collinear starts. The list's distances and energies, per Co, are from rougher runs with fewer k-points, on the structure relaxed from parallel spins. With the two compared states relaxed and with the full k-points, this state lies 62 meV per Co below parallel spins. The list leaves out further states, from +61 up."]}}